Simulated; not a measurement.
{"formula": "Li3NbO4", "space_group": "I-43m", "property": "point defect", "of": {"defect": "O vacancy", "site": ["O", "24g", 0.123, 0.123, 0.6372]}, "method": {"name": "DD-RSH-CAM supercell at one k-point, with the atoms relaxed from where r²SCAN left them after a search in PBEsol, and corrected for its size, with r²SCAN's changes of energy in a larger supercell of 256 atoms", "program": "VASP 6.6.1, with our DFT code for the band gap and the permittivities, and pydefect 0.10.1 for the correction", "known_error": "Seven anion vacancies' levels were 0.2 eV from measured ones on average; those tests had no larger supercell and no relaxation in the hybrid."}, "notes": ["An element's sites are numbered in the order in which the structure lists them.", "The remaining notes are on the crystal's structure and ground state.", "In a wide-gap oxide of Ti, V, Nb, Ta, Mo or W, the gap in r²SCAN is typically 0 to 15% below the measured edge of absorption, by our tests."], "caution": "Some of these results are doubtful; see the notes after them.", "values": {"host_band_gap_eV": 7.37, "stable_charges": [2, 1, 0], "further_charges_may_be_stable": true, "transition_levels": [{"charges": "+2/+1", "above_valence_band_eV": 4.52, "below_conduction_band_eV": 2.85}, {"charges": "+1/0", "above_valence_band_eV": 5.57, "below_conduction_band_eV": 1.8}], "capture_of_a_carrier": {"charge_before": 1, "captures": "hole", "zero_phonon_line_eV": 4.52, "relaxation_energy_eV": 1.35, "mean_phonon_energy_meV": 71, "huang_rhys_factor": 18.9, "classical_barrier_to_nonradiative_capture_eV": 1.86, "emission_peak_if_radiative_eV": 3.17, "emission_width_at_300_K_eV": 0.78}}, "structure": {"cell": {"a": 8.397}, "sites": [["Li", "24g", 0.1211, 0.1211, 0.3937], ["Nb", "8c", 0.3594, 0.3594, 0.3594], ["O", "8c", 0.1134, 0.1134, 0.1134], ["O", "24g", 0.123, 0.123, 0.6372]], "relaxed_in": "r²SCAN", "starting_structure": "a measured one from the Crystallography Open Database"}, "ground_state": {"method": "r²SCAN", "program": "our DFT code", "energy_above_hull_meV_per_atom": 0, "magnetic_order": "none"}, "notes_on_the_results": {"notes": ["Charges from +2 to 0 were calculated, in a supercell of 128 atoms whose images lie 11.9 Å apart. There, at one mean-value k-point, away from Γ, VASP relaxed 17 defect structures with PBEsol, and then, with r²SCAN, the best at each charge that the defect held. A relaxation stops, often at its first step in the second functional, once it is predicted to gain under 4 meV more in the first or 8 meV in the second, and that gain is counted. One that runs out of steps may have up to 50 meV left. The size correction (after Kumagai and Oba) uses a static permittivity of 17.3. Each of two sites of O had its own search through the charges. The numbers here are for the site O2, on which the defect costs least in r²SCAN, to within 0.1 eV, in mid-gap.", "VASP then relaxed the perfect cell and three of the defect's structures in DD-RSH-CAM, on the same lattice. The perfect cell's atoms moved by up to 0.04 Å, which gained 0.83 eV, and the defect's structures were given the same moves beforehand. The valence-band top is the perfect cell's highest level, moved by r²SCAN's step from its k-point to the true top. The gap of 7.37 eV is DD-RSH-CAM's by our DFT code on r²SCAN's structure, plus the 0.30 eV by which relaxing widened it at the cell's k-point. DD-RSH-CAM's share of exact exchange falls from 100% at short range to 27% at long range, which is the inverse of the crystal's electronic permittivity, and is half way between at 0.3 Å. Where a band edge is made of d levels whose shell isn't full, DD-RSH-CAM's gap can be far too wide: by 1 to 3 eV in the monoxides from MnO to NiO (Liu et al., 2020, J. Phys.: Condens. Matter 32, 015502). In our tests it is 0.7 eV too wide in TiO₂, whose shell is empty, and in LiCoO₂, whose cobalt has no moment, it is 6.5 eV where HSE06 gives 4.2.", "With r²SCAN, VASP also relaxed the states that are stable or nearly so in a larger supercell, of 256 atoms whose images lie 14.5 Å apart, and corrected them likewise. That changed their energies by 0.00 eV at +2, 0.00 eV at +1 and 0.00 eV at 0. DD-RSH-CAM wasn't run in that cell, and its energies at those charges are given the same changes.", "As the Fermi level rises through the gap, the defect's charge seems to go from +2 to +1, then 0. (+2/+1) lies 4.52 eV above the valence-band top and 2.85 eV below the conduction-band bottom. (+1/0) lies 5.57 eV above the valence-band top and 1.80 eV below the conduction-band bottom.", "Counting from the valence-band top, the study from r²SCAN's energies, in HSE06's gap of 5.5 eV, has (+2/+1) at 3.50 eV; (+1/0) at 4.46 eV. That puts (+2/+1) 2.01 eV and (+1/0) 1.05 eV below HSE06's conduction-band bottom.", "At a charge of +2, its nearest Nb (at first 1.86 Å away) moves about 0.45 Å outwards, and its 5 nearest Li (at first 2.05 to 2.17 Å away) move about 0.25 Å outwards. At a charge of +1, with one unpaired electron and 77% of the atoms' spin on one Nb, its nearest Nb (at first 1.86 Å away) moves about 0.3 Å outwards, and its 5 nearest Li (at first 2.05 to 2.17 Å away) move about 0.25 Å outwards. At a charge of 0, its nearest Nb (at first 1.86 Å away) moves about 0.15 Å outwards, and its 5 nearest Li (at first 2.05 to 2.17 Å away) move by up to 0.2 Å outwards.", "The defect's own relaxation in DD-RSH-CAM gained 0.06 eV at +2, 0.07 eV at +1 and 0.03 eV at 0.", "At a charge of +1 the defect can capture a hole from the valence-band top, which frees 4.52 eV. The atoms then move, by 2.2 amu^½ Å in mass-weighted distance, and give 1.35 eV to phonons, so the emission peaks at 3.17 eV. Of that relaxation, 0.40 eV is the correction for the cell's size, mostly for the ions' polarisation beyond it. The motion and its forces are only those within the cell. By the forces that set off that motion, the phonons' mean energy is 71 meV, and so the Huang–Rhys factor is 19. That makes the band 0.73 eV wide at half its height in the cold, and 0.78 eV at 300 K. The two states' parabolas cross 1.9 eV up, which is the classical barrier to capture without light. Any error in DD-RSH-CAM's gap passes into these energies. Stiff modes rule the phonons' mean energy, so the Huang–Rhys factor is a lower bound. This hybrid's light wasn't checked against measurement.", "No run was made at a negative charge, since the search stops where PBEsol shows no level of the defect's own for more electrons, so such a state isn't ruled out.", "The levels on the other site are only for information, and are from r²SCAN's energies in the first supercell, counted from HSE06's valence-band top. On O1 it costs 0.07 eV more in mid-gap, and has (+2/+1) at 3.32 eV; (+1/0) at 3.71 eV; (0/−1) at 4.91 eV; (−1/−2) at 5.34 eV. Another site is within 0.1 eV of the cheapest somewhere in the gap, and its donor and acceptor levels may differ from the reported site's by over 0.25 eV, so the real crystal may have both sites' levels.", "The study in r²SCAN has these doubts, which the hybrid hasn't tested. A separate search, for the crystal's neutral vacancies, which our DFT code relaxed from a learned potential's guesses, found this defect lower without the larger supercell, with a formation energy at the valence-band top of 1.61 eV at a charge of 0, though perhaps on another site. So a stable charge or a level may be missing or wrong here."]}, "run_times": {"this_property": ["Our DFT code, r²SCAN DFPT permittivity and Born charges with their ground state (32 atoms, 32 k-points, further k-points of its own for the field's response): 14 s on 16 vCPUs (AMD EPYC).", "Our DFT code, RPA@r²SCAN dielectric matrix at one q-point with its ground state (32 atoms, 2 k-points, 1,235 empty bands, 150 eV screening cutoff): 16 s on 16 vCPUs (AMD EPYC).", "Our DFT code, DD-RSH-CAM single point (32 atoms, 3×3×3 k-mesh): 17 s on 16 vCPUs (AMD EPYC 9R45).", "Our DFT code, DD-RSH-CAM's screened stand-in single point with band energies (32 atoms, 3×3×3 k-mesh, bands at 3 k-points): 40 s on 16 vCPUs (AMD EPYC 9R45).", "Our DFT code, r²SCAN single point (32 atoms, 32 k-points): 11 s on 4 vCPUs (AMD EPYC).", "Our DFT code, HSE06 single point with band energies (32 atoms, 3×3×3 k-mesh, bands at 3 k-points): 59 s on 16 vCPUs (AMD EPYC).", "Our DFT code, r²SCAN single point with band energies (32 atoms, 4×4×4 k-mesh, bands at 4 k-points): 7 s on 4 vCPUs (AMD EPYC).", "Our DFT code, r²SCAN DFPT Γ-point phonons, permittivity and Born charges with their ground state (32 atoms, 32 k-points, further k-points of its own for the field's response): 29 s on 16 vCPUs (AMD EPYC).", "pydefect, finite-size charge corrections, 25 runs: 2 to 4 s each on 4 vCPUs (AMD EPYC), summing to 72 s.", "Its runs, timed or not, include those on the perfect crystal, and the semilocal search for the defect's structures."]}}